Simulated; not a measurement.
{"formula": "Sr2MgAg3Bi4", "space_group": "P-4m2", "property": "orbital make-up of the electronic states", "method": {"name": "r²SCAN+rVV10, with Löwdin's projections of the states", "program": "our DFT code", "known_error": "In our tests on 61 crystals, our DFT code and VASP agreed within 0.05 eV on a centre and 1 point on a share nine times in ten, but another choice of orbitals often changes a share by 10 to 60% of itself, and typically moves a centre by 0.1 eV, or by 0.3 for an early metal's d and 0.7 for a metal's p."}, "notes": ["Our DFT code projects the states on free atoms' orbitals, made orthogonal by Löwdin's method, and our own script averages over energy, so counts and shares are approximate.", "A shell's centre is the mean energy of the middle 80% of its filled states, over all its element's atoms, and its marks are the means around their 10% and 90% points. Its count includes its share of the bonds, so a formally empty shell has one too.", "Energies are from the Fermi level, and states are counted down to −12 eV, or −17 for Bi 6s and Bi 6p. A shell may have gaps between its marks, so its centre is a mean and needn't be a level. Weight in a distant band can pull a mark far out, and the centre too.", "Densities of states are of both spins, and are converged to about 5%, except beside narrow peaks and in dips. Those at the Fermi level are averaged over about 0.1 eV, so beside a steep edge they take in its tail.", "The rest of the states lies in shells that aren't named, such as most elements' outer s, or in no orbital, as between the atoms. Most metals' empty p shells aren't projected on, so their neighbours' counts and shares take in part of that weight.", "The empty d shell of Sr is projected on for the shares, and not for the counts.", "The d shell of Sr is wide enough to take in part of the neighbours' states, so its weight at the Fermi level can be too high.", "These states are calculated without spin–orbit coupling, which would split Bi 6p."], "values": {"filled_shells": {"Ag 4d": {"electrons_per_atom": 9.9, "centre_eV": -5.35, "lower_mark_eV": -5.9, "upper_mark_eV": -4.3}, "Bi 6s": {"electrons_per_atom": 1.9, "centre_eV": -11.4, "lower_mark_eV": -12.4, "upper_mark_eV": -6.6}, "Bi 6p": {"electrons_per_atom": 4.2, "centre_eV": -2.99, "lower_mark_eV": -5.7, "upper_mark_eV": -1.0}}, "states_at_the_fermi_level_per_eV_per_atom": 0.13, "mean_states_per_eV_per_atom_in_ranges_from_the_fermi_level": {"−1.5 to 0 eV": 0.28, "−0.3 to 0 eV": 0.14, "0 to 0.3 eV": 0.12, "0 to 1.5 eV": 0.39}, "shares_at_the_fermi_level_percent": {"Bi 6p": 59, "Sr 4d": 17, "Bi 6s": 7, "Ag 4d": 6, "the rest": 12}, "states_at_the_fermi_level_per_eV_per_atom_of_its_element": {"Sr 4d": 0.11, "Ag 4d": 0.025, "Bi 6s": 0.024, "Bi 6p": 0.19}}, "structure": {"cell": {"a": 4.819, "c": 12.242}, "sites": [["Sr", "2g", 0, 0.5, 0.2605], ["Mg", "1a", 0, 0, 0], ["Ag", "1b", 0.5, 0.5, 0], ["Ag", "2g", 0, 0.5, 0.6368], ["Bi", "1c", 0.5, 0.5, 0.5], ["Bi", "1d", 0, 0, 0.5], ["Bi", "2g", 0, 0.5, 0.8616]], "relaxed_in": "r²SCAN+rVV10", "starting_structure": "a calculated one from the Alexandria database"}, "ground_state": {"method": "r²SCAN+rVV10", "program": "our DFT code", "energy_above_hull_meV_per_atom": 71, "magnetic_order": "none"}, "notes_on_the_results": {"notes": ["Within 1.5 eV of the Fermi level the density of states, per eV and atom and averaged over about 0.1 eV, is highest (0.68) at +0.95 eV. Within 1.5 eV of the Fermi level it is lowest (0.12) at +0.15 eV."]}, "run_times": {"this_property": ["Our DFT code, r²SCAN+rVV10 single point with density of states, 2 runs (10 atoms, 192 k-points, 1,176-point k-mesh for the density of states): 43 to 47 s each on 16 vCPUs (AMD EPYC).", "Of these, the runs added for the analysis of the shells (methods run: r²SCAN+rVV10) used 13 vCPU-minutes.", "Of these, the runs added for the analysis of the Fermi level (methods run: r²SCAN+rVV10) used 11 vCPU-minutes.", "A calculation may also rest on runs that weren't added for it."]}}